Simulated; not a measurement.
{"subject": "A step of wet etching: the Si–N bond of Si(CH₂SiH₃)(OH)₂–NHSiH₃, attacked in water by HF₂⁻, with 3 further water molecules", "context": "The cluster is a free molecule that stands for one site of SiCN, with no lattice to hold it. The etchant is met in buffered and dilute HF. Clusters and etchants are crossed systematically, so this needn't be a workable etch, and one step's rate isn't a film's etch rate.", "cluster_smiles": "O[Si:1](O)(C[SiH3])[NH:2][SiH3]", "etchant_smiles": "[F-:3].F", "numbered_atoms": "1 is the centre, 2 leaves it, and 3 or an atom like it attacks. Protons on N, O, S and halogens are free to move, so the names are of the starting forms.", "total_charge": -1, "method": {"search": "A learned potential (OrbMol-v2), with a correction for the solvent that we fitted to DFT, searched at random for the complexes, intermediates and saddles, with protons passing directly or by way of the other molecules. It kept only paths on which the named etchant breaks the named bond, though a water may bind the centre too, and which leave the cluster's other bonds whole. So an attack by another of the molecules, on another bond or on a capping group may be faster. Most of that search ran on a quicker network that we taught to copy the potential, which then refined the lowest. All structures are closed shells, so no path by way of radicals, or of the solid's own electrons and holes, was searched.", "structures_and_vibrations": "B3LYP-D4 in PySCF, in a C-PCM continuum of water with SMD's radii (but at least 2 Å for metals), then converged the lowest candidates, followed each saddle downhill to both its ends by relaxations in short steps, and gave the vibrations, by differences of its forces. Its basis is def2-SVP on H to F, and def2-TZVP on heavier atoms without the main groups' f functions, with diffuse functions on N, chalcogens and halogens. Every structure, vibration and energy here is from DFT or beyond. ", "energies": "Final energies are single points by PySCF, in the def2-TZVPD basis with density fitting, in SMD's continuum of water at 25 °C, with SMD18's radii for Br and I and at least 2 Å for each metal. Elements past Kr have def2's scalar-relativistic core potentials, and there is no other relativity, no spin–orbit coupling and no counterpoise correction. The second continuum is C-PCM, with 1.2 times the van der Waals radii (1.32 Å for H, and at least 2.4 Å for metals) and no surface tensions. The values in a vacuum are on the same structures. There most ions with two or more negative charges don't bind their last electrons, which only the basis holds in. CCSD(T) is a composite estimate of its basis limit in a vacuum, with ωB97M-V's solvation energy added: Hartree–Fock in quadruple zeta, MP2's correlation extrapolated from triple and quadruple zeta (both by PySCF), and Psi4's DLPNO-CCSD(T) less its local MP2 in triple zeta, with its normal cut-offs, but for a tight one on pairs and looser ones on triples. The bases are jun-cc-pV(n+d)Z for H, B to F and Al to Cl, cc-pwCVnZ for the d block, and aug-cc-pwCVnZ less its highest diffuse shell for the heavier p block, with core potentials from Cu on. The d block's outer cores and the heavier p block's d shells are correlated, and other cores are frozen. On 14 small reactions of ours, the local approximation was 0.014 eV (0.6% of their mean size) from canonical CCSD(T) on average, and at most 0.04 eV (3%), and bound every complex a little too weakly.", "charges_and_bond_orders": "Charges, Wiberg's bond orders (both in intrinsic atomic orbitals) and frontier levels are ωB97M-V's in SMD. Atoms are numbered by their lines in that point's own structure, and angles are in degrees.", "free_energies": "A free energy adds to each method's energy the zero-point and thermal terms of a rigid rotor and harmonic oscillator, with Grimme's free-rotor entropy for soft modes, at 1 mol/L. Each state is the lowest arrangement that was found for it, with no symmetry number or entropy of conformers, so values are for one bond. Changes of conformer and of hydrogen bonds, the moves of protons away from an intermediate's centre or within the reactants' and products' complexes, and a metal's uptake of water are all taken to be fast.", "barriers_and_rates": "The barrier is the largest rise in free energy along the path, from the separate reactants, their complex, or any intermediate that is reached before that rise's top. B3LYP-D4, with estimated thermal terms, judges which minima off the path are so reached. But where such a minimum seemed deep enough to raise the barrier, and its way in lay within about 30 kJ/mol of that top, ωB97M-V at 25 °C settles it for all methods. Every method's barrier is along the path that is lowest by ωB97M-V, which needn't be its own lowest. Rates are Eyring's, with no tunnelling or recrossing. The continuum is that of pure water at 25 °C at every temperature, which is a rough stand-in for a hot or concentrated bath, and its own entropy is counted in the energy. Bringing molecules together costs a gas's entropy here, so a barrier from the separate reactants probably grows too fast with temperature, by roughly 15 kJ/mol in 100 K, and these rates give no reliable activation energy."}, "known_errors": "These calculations missed their check against measurements, in every method. On 31 measured rates of molecules in water, ωB97M-V's barriers are 13 kJ/mol (17%) off on average, which is over a hundredfold in rate. It orders 49 of 53 clearly different pairs of molecules' rates rightly, but its differences are about as far off as the measured ones are large. Against 19 etch rates of Si, Ge and their compounds, each taken as one site's barrier, it's 27 kJ/mol (30%) off, and orders only 16 of 21 clear pairs rightly, so it doesn't predict selectivities. Its 22 activation energies are 30 kJ/mol (51%) too low on average. No molecule tested an oxidation, fluoride's attack on Si, or any bond of Si or Ge but Si–O, and nothing tested HfO₂, ZrO₂, a low-k film or any III–V compound but AlN. For Si–N bonds, ωB97M-V's barriers are 38 kJ/mol (40%) too low on average against six etch rates of silicon nitride, and they wrongly make it faster than silica in dilute HF. In our own tests, three new searches in place of the one, with an earlier and less thorough way of following them up, moved 102 barriers by 4 kJ/mol (6%) on average, 13 of them by over 10, and by at most 26. Converging and vibrating the structures again in a triple-zeta basis on every atom moved 21 smaller cases' barriers by 1.2 kJ/mol (1.4%) on average, and by at most 4. The forces leave out the grid's response. Adding it, on a finer grid, moved 34 structures' free energies by 0.3 kJ/mol on average (0.4% of a typical barrier), and by at most 3.", "separate_reactants": {"about": "The zero of every level is the cluster alone at 1 mol/L, and the etchant together with its waters at 1 mol/L, each in the continuum. The etchant's waters are arranged as in a further search, for forms with fewer hydrogen bonds, whose softer vibrations lower the free energy. ", "cluster": {"centre": "Si2", "centre's_charge": 1.8, "centre's_neighbours": [{"atoms": "Si2–N6", "group": "NH(Si), which leaves", "length_ang": 1.714, "bond_order": 0.77, "charge": -1.21, "hydrogen_bonds_accepted": 0}, {"atoms": "Si2–O1", "group": "OH", "length_ang": 1.656, "bond_order": 0.73, "charge": -0.91, "hydrogen_bonds_accepted": 0, "angle_from_the_leaving_atom": 102}, {"atoms": "Si2–O3", "group": "OH", "length_ang": 1.655, "bond_order": 0.76, "charge": -0.91, "hydrogen_bonds_accepted": 0, "angle_from_the_leaving_atom": 111}, {"atoms": "Si2–C4", "group": "CH₂(Si)", "length_ang": 1.851, "bond_order": 0.77, "charge": -1.14, "angle_from_the_leaving_atom": 115}], "highest_filled_eV": -9.756, "lowest_empty_eV": 0.785}, "etchant_with_its_waters": {"molecules": "HF₂⁻ + 3 H₂O", "highest_filled_eV": -11.33, "imaginary_modes_counted_as_real_per_cm": ["52i"]}}, "mechanism": "associative: the centre takes a new group, and the bond breaks afterwards", "lowest_path_found": [{"point": "the reactants' complex", "molecules": "Si₃CH₁₁NO₂ + HF₂⁻ + 3 H₂O", "free_energy_at_25_C_kJ_per_mol": {"ωB97M-V": 25.1, "PBE0-D3(BJ)": 20.0, "r²SCAN-D4": 15.7, "LC-ωPBE-D3(BJ)": 29.0, "ωB97M-V in C-PCM": 20.7}, "energy_without_thermal_terms_by_ωB97M-V_kJ_per_mol": -52.3, "centre": "Si2", "centre's_charge": 1.77, "centre's_neighbours": [{"atoms": "Si2–N6", "group": "NH(Si), which leaves", "length_ang": 1.721, "bond_order": 0.76, "charge": -1.21, "hydrogen_bonds_accepted": 0}, {"atoms": "Si2–O1", "group": "OH", "length_ang": 1.65, "bond_order": 0.76, "charge": -0.93, "hydrogen_bonds_accepted": 0, "angle_from_the_leaving_atom": 108}, {"atoms": "Si2–O3", "group": "OH", "length_ang": 1.658, "bond_order": 0.74, "charge": -0.9, "hydrogen_bonds_accepted": 1, "angle_from_the_leaving_atom": 108}, {"atoms": "Si2–C4", "group": "CH₂(Si)", "length_ang": 1.851, "bond_order": 0.78, "charge": -1.12, "angle_from_the_leaving_atom": 115}]}, {"point": "saddle 1", "what": "Between the two ends of its descents, Si2–F8 forms.", "unstable_mode_per_cm": "159i", "that_mode_mostly_changes": ["Si2–F8"], "free_energy_at_25_C_kJ_per_mol": {"ωB97M-V": 73.9, "PBE0-D3(BJ)": 75.4, "r²SCAN-D4": 64.6, "LC-ωPBE-D3(BJ)": 77.6, "ωB97M-V in C-PCM": 81.4}, "energy_without_thermal_terms_by_ωB97M-V_kJ_per_mol": -12.5, "centre": "Si2", "centre's_charge": 1.76, "centre's_neighbours": [{"atoms": "Si2–N6", "group": "NH₂(Si), which leaves", "length_ang": 1.892, "bond_order": 0.5, "charge": -0.95, "hydrogen_bonds_accepted": 0}, {"atoms": "Si2–O1", "group": "OH", "length_ang": 1.647, "bond_order": 0.77, "charge": -0.9, "hydrogen_bonds_accepted": 0, "angle_from_the_leaving_atom": 92}, {"atoms": "Si2–O3", "group": "OH", "length_ang": 1.621, "bond_order": 0.82, "charge": -0.93, "hydrogen_bonds_accepted": 0, "angle_from_the_leaving_atom": 100}, {"atoms": "Si2–C4", "group": "CH₂(Si)", "length_ang": 1.844, "bond_order": 0.81, "charge": -1.11, "angle_from_the_leaving_atom": 103}, {"atoms": "Si2–F8", "group": "F", "length_ang": 2.43, "bond_order": 0.15, "charge": -0.69, "hydrogen_bonds_accepted": 2, "angle_from_the_leaving_atom": 166}], "other_imaginary_modes_counted_as_real_per_cm": ["16i"]}, {"point": "intermediate 1", "what": "an adduct", "molecules": "Si₃CH₁₂NO₂F + F⁻ + 3 H₂O", "free_energy_at_25_C_kJ_per_mol": {"ωB97M-V": 17.0, "PBE0-D3(BJ)": 21.8, "r²SCAN-D4": 11.9, "LC-ωPBE-D3(BJ)": 21.8, "ωB97M-V in C-PCM": 23.1}, "energy_without_thermal_terms_by_ωB97M-V_kJ_per_mol": -74.4, "centre": "Si2", "centre's_charge": 1.8, "centre's_neighbours": [{"atoms": "Si2–N6", "group": "NH₂(Si), which leaves", "length_ang": 2.015, "bond_order": 0.4, "charge": -0.95, "hydrogen_bonds_accepted": 0}, {"atoms": "Si2–O1", "group": "OH", "length_ang": 1.683, "bond_order": 0.69, "charge": -0.88, "hydrogen_bonds_accepted": 1, "angle_from_the_leaving_atom": 86}, {"atoms": "Si2–O3", "group": "OH", "length_ang": 1.683, "bond_order": 0.7, "charge": -0.87, "hydrogen_bonds_accepted": 1, "angle_from_the_leaving_atom": 84}, {"atoms": "Si2–C4", "group": "CH₂(Si)", "length_ang": 1.873, "bond_order": 0.75, "charge": -1.11, "angle_from_the_leaving_atom": 92}, {"atoms": "Si2–F9", "group": "F", "length_ang": 1.723, "bond_order": 0.5, "charge": -0.65, "hydrogen_bonds_accepted": 0, "angle_from_the_leaving_atom": 174}]}, {"point": "saddle 2", "what": "Between the two ends of its descents, Si2–N6 breaks.", "unstable_mode_per_cm": "136i", "that_mode_mostly_changes": ["Si2–N6"], "free_energy_at_25_C_kJ_per_mol": {"ωB97M-V": 7.2, "PBE0-D3(BJ)": 15.2, "r²SCAN-D4": 3.1, "LC-ωPBE-D3(BJ)": 17.2, "ωB97M-V in C-PCM": 15.0}, "energy_without_thermal_terms_by_ωB97M-V_kJ_per_mol": -75.0, "note": "By ωB97M-V, with the thermal terms, it lies under a neighbouring minimum, and so is no barrier from that side.", "centre": "Si2", "centre's_charge": 1.83, "centre's_neighbours": [{"atoms": "Si2–N6", "group": "NH₂(Si), which leaves", "length_ang": 2.434, "bond_order": 0.2, "charge": -0.98, "hydrogen_bonds_accepted": 0}, {"atoms": "Si2–O1", "group": "OH", "length_ang": 1.64, "bond_order": 0.78, "charge": -0.93, "hydrogen_bonds_accepted": 0, "angle_from_the_leaving_atom": 84}, {"atoms": "Si2–O3", "group": "OH", "length_ang": 1.668, "bond_order": 0.71, "charge": -0.88, "hydrogen_bonds_accepted": 1, "angle_from_the_leaving_atom": 79}, {"atoms": "Si2–C4", "group": "CH₂(Si)", "length_ang": 1.86, "bond_order": 0.77, "charge": -1.12, "angle_from_the_leaving_atom": 84}, {"atoms": "Si2–F9", "group": "F", "length_ang": 1.672, "bond_order": 0.55, "charge": -0.63, "hydrogen_bonds_accepted": 0, "angle_from_the_leaving_atom": 177}]}, {"point": "the products' complex", "molecules": "Si₂CH₇O₂F + SiH₅N + F⁻ + 3 H₂O", "free_energy_at_25_C_kJ_per_mol": {"ωB97M-V": -19.0, "PBE0-D3(BJ)": -18.8, "r²SCAN-D4": -30.0, "LC-ωPBE-D3(BJ)": -9.5, "ωB97M-V in C-PCM": -15.0}, "energy_without_thermal_terms_by_ωB97M-V_kJ_per_mol": -101.9, "centre": "Si2", "centre's_charge": 1.87, "centre's_neighbours": [{"atoms": "Si2–N6", "group": "NH₂(Si), which leaves", "length_ang": 3.942, "bond_order": 0, "charge": -1.01, "hydrogen_bonds_accepted": 1}, {"atoms": "Si2–O1", "group": "OH", "length_ang": 1.63, "bond_order": 0.79, "charge": -0.93, "hydrogen_bonds_accepted": 0}, {"atoms": "Si2–O3", "group": "OH", "length_ang": 1.628, "bond_order": 0.79, "charge": -0.93, "hydrogen_bonds_accepted": 1}, {"atoms": "Si2–C4", "group": "CH₂(Si)", "length_ang": 1.835, "bond_order": 0.81, "charge": -1.14}, {"atoms": "Si2–F9", "group": "F", "length_ang": 1.638, "bond_order": 0.6, "charge": -0.58, "hydrogen_bonds_accepted": 1}]}], "barrier": {"at_25_C_kJ_per_mol": {"ωB97M-V": 73.9, "PBE0-D3(BJ)": 75.4, "r²SCAN-D4": 64.6, "LC-ωPBE-D3(BJ)": 77.6, "ωB97M-V in C-PCM": 81.4}, "range_over_the_methods_kJ_per_mol": 16.8, "that_range_as_percent_of_ωB97M-V's_barrier": 23, "by_ωB97M-V_it_runs": "from the separate reactants to saddle 1", "its_parts_by_ωB97M-V_kJ_per_mol": {"energy_in_a_vacuum": 29.8, "the_continuum": -42.3, "zero_point_energy": 21.2, "thermal_enthalpy": -7.3, "minus_T_times_entropy": 72.5}, "the_same_rise_by_the_structures'_B3LYP-D4_kJ_per_mol": 73.0}, "rates": [{"celsius": 25, "barrier_by_ωB97M-V_kJ_per_mol": 73.9, "log10_of_the_rate_per_second_with_1_mol_per_L_of_etchant": {"ωB97M-V": -0.2, "PBE0-D3(BJ)": -0.4, "r²SCAN-D4": 1.5, "LC-ωPBE-D3(BJ)": -0.8, "ωB97M-V in C-PCM": -1.5}, "log10_of_the_dilute_rate_constant_from_the_separate_reactants_by_ωB97M-V_L_per_mol_s": -0.2}, {"celsius": 80, "barrier_by_ωB97M-V_kJ_per_mol": 86.9, "log10_of_the_rate_per_second_with_1_mol_per_L_of_etchant": {"ωB97M-V": 0.0, "PBE0-D3(BJ)": -0.2, "r²SCAN-D4": 1.4, "LC-ωPBE-D3(BJ)": -0.5, "ωB97M-V in C-PCM": -1.1}}], "net_reaction": {"about": "That bond's reaction with the neutral reagent, between separate molecules in the continuum with no explicit water, each at 1 mol/L but for water, which is pure. Against eight measured equilibria, ωB97M-V's net reactions are 28 kJ/mol (109%) too favourable for the four in which HF replaces a borate's OH, and 6 (47%) off on average for the rest. Against the NBS tables (Wagman et al., J. Phys. Chem. Ref. Data 11, Suppl. 2, 1982), ωB97M-V in SMD hydrates a lone HF 14 kJ/mol (43%) too weakly, and a water 4 kJ/mol (16%) too strongly, which by itself makes the side with HF too high.", "smiles": "F + O[Si](O)(C[SiH3])N[SiH3] >> N[SiH3] + O[Si](O)(F)C[SiH3]", "free_energy_at_25_C_kJ_per_mol": {"ωB97M-V": -76.6, "PBE0-D3(BJ)": -71.6, "r²SCAN-D4": -81.1, "LC-ωPBE-D3(BJ)": -70.3, "CCSD(T)": -75.4, "ωB97M-V in C-PCM": -78.3}, "energy_without_thermal_terms_by_ωB97M-V_kJ_per_mol": -68.1}, "other_saddles_or_held_points": {"about": "These are the structures' own B3LYP-D4 energies, with no thermal terms, above the reactants' complex. None is on the paths above.", "list": [{"between": ["the reactants' complex", "an adduct"], "is_a_saddle": true, "energy_kJ_per_mol": 48.7, "changing_bonds_ang": ["Si–F 2.17"]}, {"between": ["intermediate 1", "an adduct"], "is_a_saddle": true, "energy_kJ_per_mol": 58.4, "changing_bonds_ang": ["N–H 1.38", "F–H 1.30", "O–H 1.08", "O–H 1.16"]}, {"between": ["the reactants' complex", "an adduct"], "is_a_saddle": true, "energy_kJ_per_mol": 77.8, "changing_bonds_ang": ["Si–F 2.30"]}]}, "starts_in_the_search": 9271, "series": ["Si(OH)₂R–NHSiH₃, in which what changes is the group R on the centre", "Si(CH₂SiH₃)(OH)₂–NHSiH₃ with each etchant"], "structures_ang": {"the separate cluster": ["O 1.724 0.617 -0.516", "Si 0.727 -0.699 -0.399", "O 1.477 -2.098 -0.866", "C -0.741 -0.536 -1.515", "Si -1.819 0.973 -1.259", "N 0.370 -0.731 1.277", "Si 0.544 0.531 2.450", "H 1.904 0.996 -1.389", "H 2.237 -2.396 -0.343", "H -1.373 -1.432 -1.381", "H -0.397 -0.545 -2.565", "H -2.964 0.970 -2.208", "H -1.047 2.224 -1.479", "H -2.369 1.009 0.122", "H -0.027 -1.601 1.632", "H 0.018 1.818 1.931", "H -0.223 0.139 3.658", "H 1.958 0.762 2.850"], "the reactants' complex": ["O -0.934 1.446 -1.379", "Si -0.089 0.071 -1.039", "O 1.545 0.344 -0.977", "C -0.385 -1.119 -2.426", "Si -2.140 -1.720 -2.668", "N -0.597 -0.493 0.506", "Si -2.073 -0.192 1.345", "F 1.441 -1.715 2.343", "F 1.924 0.366 3.151", "O -0.360 3.295 0.551", "O 2.026 2.023 1.114", "O 2.861 -1.975 0.016", "H -0.815 2.179 -0.723", "H 1.833 0.964 -0.258", "H 0.248 -2.007 -2.252", "H -0.041 -0.661 -3.370", "H -2.624 -2.452 -1.469", "H -2.225 -2.646 -3.829", "H -3.072 -0.590 -2.921", "H 0.099 -1.019 1.045", "H -3.196 -0.100 0.379", "H -2.066 1.075 2.130", "H -2.333 -1.303 2.296", "H 1.683 -0.681 2.758", "H 0.502 2.914 0.845", "H -0.957 3.170 1.305", "H 2.841 2.543 1.176", "H 2.015 1.434 1.915", "H 2.497 -1.189 -0.442", "H 2.394 -1.961 0.878"], "saddle 1": ["O 0.089 -1.640 0.784", "Si 0.226 -0.210 -0.021", "O -0.666 1.072 0.409", "C 1.824 0.255 -0.816", "Si 1.844 1.920 -1.680", "N -0.797 -0.851 -1.477", "Si -0.445 -2.508 -2.134", "F 1.325 0.119 2.121", "F -2.722 0.585 1.750", "O -0.859 0.212 3.679", "O -3.359 -0.899 -0.274", "O 2.323 2.498 2.286", "H 0.571 -1.572 1.629", "H -1.514 0.924 0.950", "H 2.618 0.255 -0.054", "H 2.090 -0.514 -1.561", "H 1.698 3.032 -0.708", "H 3.125 2.108 -2.410", "H 0.733 2.013 -2.664", "H -0.793 -0.156 -2.235", "H -1.171 -3.467 -1.284", "H -0.947 -2.529 -3.524", "H 1.015 -2.712 -2.092", "H -1.791 -0.854 -1.122", "H -1.589 0.332 3.028", "H -0.040 0.199 3.127", "H -3.545 -1.799 0.034", "H -3.190 -0.366 0.556", "H 2.016 2.970 1.499", "H 1.930 1.583 2.202"], "intermediate 1": ["O 0.305 -1.831 0.594", "Si -0.816 -1.207 -0.494", "O -2.194 -0.419 0.066", "C -0.360 -1.207 -2.310", "Si 1.234 -2.117 -2.675", "N 0.088 0.567 -0.183", "Si -0.765 2.044 -0.747", "F 0.524 1.267 2.522", "F -1.645 -2.715 -0.582", "O -1.977 0.472 2.790", "O 2.266 -0.696 2.260", "O 1.223 3.731 2.100", "H 0.187 -2.776 0.766", "H -2.994 -0.964 0.040", "H -1.160 -1.707 -2.881", "H -0.255 -0.191 -2.723", "H 1.179 -3.522 -2.193", "H 2.388 -1.450 -2.015", "H 1.509 -2.149 -4.137", "H 0.262 0.696 0.837", "H 0.261 3.070 -1.044", "H -1.521 1.736 -1.977", "H -1.653 2.507 0.333", "H 1.027 0.518 -0.595", "H -1.039 0.790 2.752", "H -2.147 0.168 1.877", "H 1.699 -1.200 1.640", "H 1.692 0.086 2.456", "H 0.964 2.780 2.253", "H 1.720 3.720 1.270"], "saddle 2": ["O 0.203 -1.352 0.728", "Si -1.048 -1.182 -0.319", "O -2.347 -0.287 0.224", "C -0.709 -1.339 -2.141", "Si 1.052 -1.827 -2.557", "N -0.192 1.079 -0.604", "Si -1.362 2.271 -1.148", "F 1.080 0.758 1.987", "F -1.710 -2.697 -0.073", "O -1.523 1.106 2.660", "O 2.014 -0.235 4.241", "O 3.216 0.894 0.402", "H 0.579 -0.560 1.192", "H -3.127 -0.816 0.454", "H -1.372 -2.121 -2.550", "H -0.937 -0.409 -2.682", "H 1.420 -3.114 -1.910", "H 2.012 -0.788 -2.098", "H 1.223 -1.986 -4.025", "H 0.207 1.297 0.318", "H -0.688 3.467 -1.720", "H -2.207 1.678 -2.210", "H -2.186 2.696 0.002", "H 0.609 0.985 -1.234", "H -0.556 1.033 2.496", "H -1.918 0.686 1.872", "H 1.252 -0.640 4.680", "H 1.650 0.133 3.396", "H 2.930 0.414 -0.389", "H 2.434 0.857 1.006"], "the products' complex": ["O -0.307 0.464 1.749", "Si 1.219 0.201 1.240", "O 1.347 0.213 -0.383", "C 1.900 -1.346 1.955", "Si 1.190 -2.983 1.370", "N -1.169 -1.302 -1.513", "Si -2.637 -1.342 -0.589", "F 0.428 2.320 -1.496", "F 2.117 1.458 1.784", "O -1.436 2.456 0.343", "O 2.098 3.842 -0.082", "O -1.127 1.001 -3.257", "H -0.813 1.191 1.287", "H 1.016 1.027 -0.878", "H 1.779 -1.297 3.052", "H 2.987 -1.363 1.757", "H 1.401 -3.160 -0.089", "H -0.266 -3.060 1.647", "H 1.860 -4.105 2.077", "H 1.478 3.323 -0.650", "H -2.556 -2.069 0.707", "H -3.059 0.049 -0.302", "H -3.660 -2.010 -1.430", "H -0.330 -0.909 -1.078", "H -2.276 2.161 -0.041", "H -0.792 2.463 -0.415", "H -0.912 -2.165 -1.994", "H 2.287 3.241 0.656", "H -1.217 0.156 -2.755", "H -0.553 1.545 -2.670"]}, "run_times": ["search by a learned potential (OrbMol-v2) plus a model of solvation (30 atoms): 701 s on 32 vCPUs (AMD EPYC).", "convergence of saddles, with the descents to their ends, by B3LYP-D4 in C-PCM water, in PySCF, 6 runs (30 atoms): 487 to 1,706 s each on 16 vCPUs (AMD EPYC, Intel Xeon).", "relaxation of the lowest candidates by B3LYP-D4 in C-PCM water, in PySCF, 3 runs (30 atoms): 458 to 563 s each on 16 vCPUs (Intel Xeon).", "vibrations by B3LYP-D4 in C-PCM water, in PySCF, 5 runs (30 atoms): 538 to 809 s each on 32 vCPUs (AMD EPYC).", "search by a learned potential (OrbMol-v2) plus a model of solvation, 3 runs (12 to 18 atoms): 39 to 333 s each on 16 vCPUs (AMD EPYC).", "relaxation of the lowest candidates by B3LYP-D4 in C-PCM water, in PySCF (18 atoms): 223 s on 8 vCPUs (AMD EPYC).", "vibrations by B3LYP-D4 in C-PCM water, in PySCF (18 atoms): 230 s on 16 vCPUs (Intel Xeon).", "relaxation of the lowest candidates by B3LYP-D4 in C-PCM water, in PySCF, 4 runs (2 to 13 atoms): 12 to 165 s each on 4 vCPUs (AMD EPYC).", "vibrations by B3LYP-D4 in C-PCM water, in PySCF, 4 runs (2 to 13 atoms): 7 to 311 s each on 4 vCPUs (AMD EPYC).", "search by a learned potential (OrbMol-v2) plus a model of solvation, 2 runs (2 to 7 atoms): 11 to 22 s each on 4 vCPUs (AMD EPYC).", "def2-TZVPD single points in PySCF, in four functionals in SMD water, and in ωB97M-V also in C-PCM and a vacuum, 5 runs (30 atoms): 562 to 700 s each on 8 vCPUs (AMD EPYC).", "def2-TZVPD single points in PySCF, in four functionals in SMD water, and in ωB97M-V also in C-PCM and a vacuum, 5 runs (2 to 18 atoms): 11 to 272 s each on 4 vCPUs (AMD EPYC, Intel Xeon)."]}